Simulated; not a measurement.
{"material": "P4/mmm MnIr(110) on I4/mmm Y₂BiO₂(101)", "family": "joints between two conductors", "design": {"substrate": "Y2BiO2", "film": "MnIr", "fit": 1}, "method": "One abrupt interface between two stoichiometric slabs in vacuum, at 0 K, with the film strained to the substrate. Indices are on the axes of each space group's standard setting. Each crystal was relaxed beforehand in r²SCAN+rVV10 in VASP. The learned potential PET-MAD ranked its faces and endings, and with D3 chose the arrangement, and but for magnetic metals and some other magnets set the film's thinning and inner displacements and each slab's far face, which DFT holds as they are. r²SCAN+rVV10 in our DFT code (PAW, 480 eV, dipole correction) relaxed up to 6 Å on each side of the interface, and the same atoms of each slab alone, for up to three pairs of endings. The values are those of the pair with the highest work of separation less the cost of its two cuts, which is the potential's less what the bare slabs gain in DFT.", "check_against_measurements": {"summary": "The works were compared with published values for 30 pairs. The 6 pairs of solid elements, whose values rest on estimated surface energies, were 0.27 J/m² off (root mean square), but the 24 of a metal on a carbide, nitride or boride, mostly measured as liquid drops and then raised by 28% (the median by which the solid metals' calculated surface energies exceed their liquids' measured surface tensions), were 1.3 J/m² too high on average, and their differences hardly beat predicting none (1.15 against 1.26 J/m²). The work functions of 41 faces, nearly all of elements, were 0.31 eV off, and 0.11 eV too low on average. Works between other compounds, and the distance, are unchecked. About a fifth of the library was added after this comparison: most of its magnets, ordered alloys and semimetals, every crystal of over 24 atoms, and those with Pr, Nd or a noble gas.", "properties": {"work of separation": {"bar": "missed, with an error in a change of 1.18 J/m², against a bar of 0.45 and 1.44 for predicting no change", "least_change_taken_as_resolved": "1.45 J/m²"}, "contact potential": {"bar": "missed, with an error in a change of 0.41 eV, against a bar of 0.30 and 0.82 for predicting no change", "least_change_taken_as_resolved": "0.45 eV"}}}, "warnings": ["r²SCAN often makes a magnetic metal's moments too large, as it may MnIr's.", "Nothing tests how far the two crystals would react in time, or whether this interface could be grown. Other faces, endings or oxygen contents can give very different values."], "substrate": {"formula": "Y2BiO2", "space_group": "I4/mmm", "lattice_lengths_A": [3.855, 3.855, 13.401], "face": "(101)", "cells_in_the_ending": 1, "outer_planes_before_relaxing": "Bi, O at 0.9 Å, Y at 1.2 Å, Y at 2.5 Å", "on_the_relaxed_bare_face": "each element's outermost atom lies at a depth of 0.0 Å for Bi, 0.1 Å for O and 0.3 Å for Y", "bare_work_function_eV": 3.61}, "film": {"formula": "MnIr", "space_group": "P4/mmm", "lattice_lengths_A": [2.728, 2.728, 3.598], "face": "(110)", "cells_in_the_ending": 1, "outer_planes_before_relaxing": "MnIr, MnIr at 1.9 Å", "on_the_relaxed_bare_face": "each element's outermost atom lies at a depth of 0.0 Å for Mn and 0.1 Å for Ir", "note": "The lattice lengths are the unstrained crystal's, and the bare levels the strained film's.", "bare_work_function_eV": 4.9}, "fit": "4 cells of MnIr(110) on 2 of Y₂BiO₂(101), with [1-10] along [010], in 53.8 Å² and 88 atoms; the film is strained by −0.1% and −3.1% in the plane and +1.8% along its normal", "values": {"work_of_separation_J_per_m2": 1.89, "shortest_distance_across_A": 2.72, "contact_potential_eV": 1.29}, "standard_errors": {}, "definitions": {"work_of_separation_J_per_m2": "The energy to part the interface into two relaxed slabs, with the film still strained.", "shortest_distance_across_A": "The shortest distance between an atom of the substrate and one of the film.", "contact_potential_eV": "The film's work function less the substrate's, on the bare faces that join."}, "search": ["the learned potential PET-MAD, with D3's dispersion, relaxed 30 placings of 3 pairs of endings, and has a work of separation of 2.06 J/m² for this one", "Y₂BiO₂ ends, before relaxing and in one cell of its face, in Bi, O at 0.9 Å, Y at 1.2 Å, Y at 2.5 Å", "MnIr ends, before relaxing and in one cell of its face, in MnIr, MnIr at 1.9 Å", "MnIr's (110) is (100) on the fcc-like axes that are often used for it", "the potential has no spin, and was given V in place of Mn", "in the search, magnetic MnIr kept its bulk's structure throughout"], "other_endings": ["in the same DFT with Y₂BiO₂ ending in Y, O at 0.3 Å, Bi at 1.2 Å, O at 2.2 Å, which ranks 0.09 J/m² behind: contact potential +2.41 eV and work of separation 1.91 J/m², with a bare work function of 2.49 eV for Y₂BiO₂ and Ir–Bi nearest across (its joined cell's furthest atom, of Bi, moved 2.35 Å; less sure, for a rearranged joined cell and the start of a reaction or of mixing)", "in the same DFT with Y₂BiO₂ ending in O, Y at 0.3 Å, Y at 1.5 Å, O at 1.9 Å, which ranks 0.25 J/m² behind: contact potential +2.88 eV and work of separation 1.65 J/m², with a bare work function of 2.02 eV for Y₂BiO₂ and Mn–O nearest across (its joined cell's furthest atom, of Y, moved 0.55 Å)"], "bonding": "shortest distance across 2.72 Å (Mn–Bi, the film's atom first); contacts within 1.17 times their covalent radii and 0.7 Å of both atoms' shortest: Mn–Bi 7.4 per nm² at 2.72–2.78 Å, Ir–Bi 7.4 per nm² at 2.76–2.92 Å, Ir–Y 3.7 per nm² at 3.17–3.18 Å, Mn–Y 3.7 per nm² at 3.32–3.33 Å", "magnetism": ["bulk MnIr is antiferromagnetic, with 3.4 µB on Mn, which came lowest from 6 collinear starts in VASP's r²SCAN before it was relaxed, by 252 meV for each magnetic atom; longer and non-collinear orders weren't tried, and the real crystal's may differ", "in our DFT code's spheres, which differ from VASP's, its magnetic atoms nearest the interface have 3.5 to 3.7 µB on Mn, against 3.9 µB on Mn at the bare face; inside the slab they have 3.3 µB on Mn", "MnIr's cells are counted as magnetic ones, and its slab's moments needn't cancel", "with spins started as in the bulk, the joined cell has −0.1 µB, and its parts 0.3"], "moments_of_the_structures_atoms_bohr_magnetons": [-0.0, -0.0, -0.0, -0.0, -0.0, -0.0, -0.0, -0.0, -0.0, -0.04, -0.0, -0.0, -0.0, -0.0, -0.1, -0.0, -0.0, -0.01, -0.0, -0.07, -0.0, -0.0, -0.0, -0.0, -0.0, -0.0, -0.0, -0.0, -0.0, -0.04, -0.0, -0.0, -0.0, -0.0, -0.11, -0.0, -0.0, -0.01, 0.0, -0.07, 0.06, -3.79, 3.48, 0.13, 0.01, -3.3, 3.34, -0.0, -0.09, -3.36, 3.66, 0.1, 0.07, -3.79, 3.48, 0.12, -0.0, -3.3, 3.31, 0.0, -0.1, -3.34, 3.48, 0.01, 0.06, -3.79, 3.48, 0.13, 0.01, -3.3, 3.33, -0.0, -0.08, -3.36, 3.66, 0.1, 0.07, -3.79, 3.48, 0.12, -0.0, -3.3, 3.31, 0.0, -0.1, -3.34, 3.48, 0.01], "structure": {"cell_A": [[3.855, 0.0, 0.0], [0.0, 13.945, 0.0], [0.0, 0.0, 40.32]], "symbols": "O Y Y O Bi O Y Y O Bi O Y Y O Bi O Y Y O Bi O Y Y O Bi O Y Y O Bi O Y Y O Bi O Y Y O Bi Ir Mn Mn Ir Ir Mn Mn Ir Ir Mn Mn Ir Ir Mn Mn Ir Ir Mn Mn Ir Ir Mn Mn Ir Ir Mn Mn Ir Ir Mn Mn Ir Ir Mn Mn Ir Ir Mn Mn Ir Ir Mn Mn Ir Ir Mn Mn Ir", "substrate_atoms": 40, "positions_from_the_learned_potential_A": [[3.85, 0.62, 7.25], [1.92, 1.56, 7.7], [1.92, 6.0, 8.89], [3.85, 7.03, 9.17], [3.84, 3.35, 9.79], [1.93, 6.5, 11.01], [1.92, 0.59, 11.41], [1.93, 4.83, 12.55], [3.86, 5.88, 12.85], [3.86, 2.13, 13.78], [1.93, 5.35, 14.7], [3.86, 6.41, 15.01], [1.93, 3.7, 16.26], [0.01, 4.76, 16.51], [0.21, 1.09, 17.71], [1.94, 4.31, 18.42], [0.02, 5.35, 18.63], [1.94, 3.03, 20.26], [0.01, 3.96, 20.34], [3.06, 0.07, 21.09], [1.92, 7.6, 7.25], [3.85, 8.53, 7.7], [3.85, 12.97, 8.89], [1.92, 0.06, 9.17], [1.91, 10.32, 9.79], [3.85, 13.47, 11.01], [3.85, 7.56, 11.41], [3.86, 11.8, 12.55], [1.93, 12.86, 12.85], [1.93, 9.1, 13.78], [3.86, 12.32, 14.7], [1.93, 13.38, 15.01], [3.85, 10.67, 16.26], [1.93, 11.74, 16.51], [1.75, 8.06, 17.72], [3.84, 11.29, 18.42], [1.91, 12.33, 18.63], [3.85, 10.02, 20.27], [1.92, 10.96, 20.34], [2.81, 7.05, 21.1], [2.93, 13.9, 33.07], [1.0, 12.16, 33.07], [2.93, 12.16, 31.1], [1.0, 13.9, 31.1], [2.93, 13.9, 29.14], [1.0, 12.16, 29.14], [2.93, 12.16, 27.18], [1.0, 13.9, 27.18], [2.93, 13.9, 25.22], [1.0, 12.16, 25.22], [2.93, 12.16, 23.25], [1.0, 13.9, 23.25], [2.93, 3.44, 33.07], [1.0, 1.7, 33.07], [2.93, 1.7, 31.1], [1.0, 3.44, 31.1], [2.93, 3.44, 29.14], [1.0, 1.7, 29.14], [2.93, 1.7, 27.18], [1.0, 3.44, 27.18], [2.93, 3.44, 25.22], [1.0, 1.7, 25.22], [2.93, 1.7, 23.25], [1.0, 3.44, 23.25], [2.93, 6.93, 33.07], [1.0, 5.18, 33.07], [2.93, 5.18, 31.1], [1.0, 6.93, 31.1], [2.93, 6.93, 29.14], [1.0, 5.18, 29.14], [2.93, 5.18, 27.18], [1.0, 6.93, 27.18], [2.93, 6.93, 25.22], [1.0, 5.18, 25.22], [2.93, 5.18, 23.25], [1.0, 6.93, 23.25], [2.93, 10.41, 33.07], [1.0, 8.67, 33.07], [2.93, 8.67, 31.1], [1.0, 10.41, 31.1], [2.93, 10.41, 29.14], [1.0, 8.67, 29.14], [2.93, 8.67, 27.18], [1.0, 10.41, 27.18], [2.93, 10.41, 25.22], [1.0, 8.67, 25.22], [2.93, 8.67, 23.25], [1.0, 10.41, 23.25]], "relaxed_positions_A": [[3.85, 0.62, 7.25], [1.92, 1.56, 7.7], [1.92, 6.0, 8.89], [3.85, 7.03, 9.17], [3.84, 3.35, 9.79], [1.93, 6.5, 11.01], [1.92, 0.59, 11.41], [1.93, 4.83, 12.55], [3.86, 5.88, 12.85], [3.86, 2.13, 13.78], [1.93, 5.35, 14.7], [3.86, 6.41, 15.01], [1.94, 3.73, 16.27], [0.01, 4.79, 16.54], [0.22, 1.09, 17.68], [1.96, 4.25, 18.46], [0.04, 5.29, 18.7], [1.95, 2.97, 20.32], [0.03, 3.9, 20.39], [3.08, 0.03, 21.17], [1.92, 7.6, 7.25], [3.85, 8.53, 7.7], [3.85, 12.97, 8.89], [1.92, 0.06, 9.17], [1.91, 10.32, 9.79], [3.85, 13.47, 11.01], [3.85, 7.56, 11.41], [3.86, 11.8, 12.55], [1.93, 12.86, 12.85], [1.93, 9.1, 13.78], [3.86, 12.32, 14.7], [1.93, 13.38, 15.01], [3.84, 10.7, 16.28], [1.91, 11.77, 16.55], [1.71, 8.06, 17.7], [3.82, 11.24, 18.46], [1.89, 12.28, 18.7], [3.83, 9.96, 20.33], [1.89, 10.89, 20.4], [2.77, 7.01, 21.17], [2.93, 13.92, 33.06], [1.0, 12.17, 33.06], [2.93, 12.17, 31.09], [1.0, 13.92, 31.09], [2.93, 13.92, 29.13], [1.0, 12.17, 29.13], [2.93, 12.18, 27.17], [1.01, 13.92, 27.18], [2.93, 13.91, 25.2], [1.01, 12.18, 25.19], [2.93, 12.12, 23.24], [1.04, 13.93, 23.25], [2.93, 3.46, 33.06], [1.0, 1.72, 33.06], [2.93, 1.72, 31.09], [1.0, 3.46, 31.09], [2.93, 3.46, 29.13], [1.0, 1.72, 29.13], [2.93, 1.71, 27.17], [0.99, 3.46, 27.17], [2.91, 3.46, 25.23], [1.0, 1.7, 25.22], [2.95, 1.76, 23.26], [1.04, 3.42, 23.33], [2.93, 6.94, 33.06], [1.0, 5.2, 33.06], [2.93, 5.2, 31.09], [1.0, 6.94, 31.09], [2.93, 6.94, 29.13], [1.0, 5.2, 29.13], [2.92, 5.21, 27.17], [1.0, 6.95, 27.18], [2.92, 6.94, 25.2], [0.99, 5.21, 25.2], [2.92, 5.15, 23.23], [0.96, 6.95, 23.25], [2.93, 10.43, 33.06], [1.0, 8.69, 33.06], [2.93, 8.69, 31.09], [1.0, 10.43, 31.09], [2.93, 10.43, 29.13], [1.0, 8.69, 29.13], [2.93, 8.68, 27.17], [1.01, 10.43, 27.17], [2.95, 10.43, 25.23], [1.0, 8.68, 25.22], [2.9, 8.73, 23.27], [0.96, 10.4, 23.32]], "largest_force_eV_per_A": 0.05}, "run_times": ["structure search with the learned potential PET-MAD and D3 (88 atoms): 177 s on 16 vCPUs (AMD EPYC).", "r²SCAN+rVV10 relaxation of a slab in our DFT code, 8 runs (40 to 88 atoms): 39 to 2,899 s each on 16 vCPUs (AMD EPYC).", "r²SCAN+rVV10 single point of a slab in our DFT code, 7 runs (40 to 88 atoms): 22 to 333 s each on 16 vCPUs (AMD EPYC, Intel Xeon)."]}